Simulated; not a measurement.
{"material": "amorphous Ni₄₄Pt₃₁P₂₅", "nominal_atomic_percent": {"Ni": 44.0, "P": 25.0, "Pt": 31.0}, "how_its_cells_were_made": "The learned potential PET-MAD-S 1.6 cooled 6 melts of about 100 atoms (starting temperature 1600 to 1800 K) at 17 to 19 K/ps, with its pressure corrected to DFT's, to 45% of their starting temperature, and then to 300 K in a few ps. VASP, in r²SCAN at one k-point, without spin, then relaxed each glass's atoms and volume at 0 K. So fast a quench leaves more disorder than a real glass has, and the composition may really crystallise or unmix.", "cell": "Number 6 of 6. One cell's values scatter about the glass's.", "atoms_in_the_cell": {"Ni": 45, "P": 26, "Pt": 32}, "structure": {"method": "A learned potential's quench, relaxed in r²SCAN by VASP.", "cubic_cell_side_angstrom": 11.004, "positions_angstrom": {"Ni": [[8.82, 2.51, 5.1], [8.34, 8.81, 9.75], [10.17, 4.61, 4.73], [9.76, 5.06, 9.6], [4.03, 4.04, 4.63], [3.44, 0.61, 4.59], [3.3, 8.35, 3.67], [2.55, 0.43, 9.66], [0.36, 2.85, 6.12], [9.27, 0.12, 9.68], [2.72, 7.72, 0.4], [4.95, 6.97, 10.21], [4.58, 7.76, 7.74], [9.78, 7.27, 8.43], [10.99, 5.41, 2.54], [1.36, 2.21, 8.36], [10.86, 9.52, 8.66], [4.66, 1.35, 8.74], [6.55, 3.66, 5.11], [9.26, 6.5, 6.05], [6.48, 3.18, 7.75], [4.6, 6.2, 3.68], [5.22, 3.32, 10.11], [1.06, 6.17, 9.09], [0.13, 7.98, 10.57], [8.42, 1.66, 0.35], [10.62, 0.68, 4.98], [3.57, 5.85, 6.37], [10.41, 0.73, 7.43], [5.18, 2.13, 3.56], [9.95, 7.41, 1.65], [8.03, 5.34, 0.59], [2.45, 8.11, 6.21], [2.56, 6.04, 2.27], [10.37, 2.44, 9.83], [7.78, 3.56, 9.88], [3.9, 3.71, 2.1], [5.46, 5.58, 1.2], [8.93, 10.11, 0.99], [5.04, 9.05, 0.6], [5.05, 5.23, 8.36], [4.57, 10.48, 2.77], [1.28, 1.14, 3.02], [5.8, 8.36, 3.04], [2.59, 4.36, 8.17]], "P": [[4.51, 7.76, 5.44], [5.72, 4.3, 3.13], [0.92, 6.47, 0.9], [8.34, 4.51, 6.06], [8.89, 9.87, 7.77], [6.34, 5.23, 10.15], [3.39, 1.42, 2.55], [0.42, 0.48, 9.37], [4.31, 7.35, 1.8], [6.68, 1.73, 9.64], [1.32, 0.75, 6.27], [6.1, 8.63, 9.44], [3.17, 9.89, 0.01], [0.31, 4.15, 8.17], [10.76, 2.62, 3.91], [2.4, 5.65, 4.47], [4.78, 3.92, 6.65], [10.98, 9.41, 1.25], [3.25, 6.42, 8.86], [7.69, 9.43, 2.7], [3.13, 2.72, 9.62], [9.15, 6.97, 10.57], [9.5, 6.55, 3.78], [0.71, 7.76, 7.53], [7.03, 1.46, 4.47], [9.41, 3.61, 0.42]], "Pt": [[7.69, 0.87, 7.73], [0.59, 4.34, 0.19], [7.3, 6.0, 3.11], [7.82, 8.19, 4.69], [3.26, 4.92, 10.81], [7.7, 5.51, 8.1], [5.45, 1.36, 6.17], [0.1, 0.64, 0.61], [5.32, 9.82, 5.17], [7.38, 7.86, 0.99], [6.18, 6.23, 5.86], [8.27, 10.78, 5.33], [10.04, 9.48, 3.35], [9.52, 1.09, 2.72], [2.07, 9.87, 2.02], [1.51, 9.97, 4.71], [2.97, 2.43, 6.33], [10.29, 8.95, 6.12], [0.88, 5.67, 6.44], [9.26, 3.09, 7.64], [6.88, 0.54, 2.28], [4.56, 0.82, 0.51], [2.3, 8.69, 8.99], [7.41, 8.12, 7.44], [5.59, 10.16, 7.85], [8.89, 3.74, 2.61], [2.22, 2.36, 0.73], [1.67, 3.75, 3.39], [6.8, 10.65, 10.56], [6.47, 3.09, 1.33], [0.76, 7.34, 4.19], [3.06, 10.64, 7.17]]}}, "density": {"method": "The volume that VASP's r²SCAN gave after the learned potential's quench.", "known_error": "Against 31 measured amorphous metals it was 3% high on average, and its root-mean-square error in a change was 9%.", "g_per_cm3": 12.1}, "resistivity": {"method": "Calculated by the Kubo–Greenwood formula, in r²SCAN without spin, by our plane-wave PAW DFT code, at 500 eV on a shifted 3×3×3 mesh. The formula's delta function is broadened to a half-width of 0.1 eV at 1/e of its height. The conductivity is averaged over the axes. The structure is VASP's relaxed one, with no thermal motion, so the temperature enters only by the Fermi function. Spin–orbit coupling, localisation beyond the cell, and a real sample's impurities, voids and surfaces are left out.", "known_error": "It narrowly missed our bar on 93 measured amorphous metals with under 40% of Mn, Fe and Co. It was about 10% low on average, and the root-mean-square error of the logarithm was 26% (32% among films), against 53% for one constant. By a split made afterwards, the 71 that are based on transition metals give 21% against 28%, with 83% of clearly different pairs in the right order, where our bar is 85%. All ten that measure over 300 µΩ cm came out at 0.4 to 0.7 of that. Only one of the 93 held nitrogen, and none was a boride or phosphide of an early transition metal.", "at_300_k_microohm_cm": 149.0, "at_other_broadenings_microohm_cm": {"0.05 eV": 139.0, "0.2 eV": 149.0, "0.4 eV": 148.0}, "notes_on_the_results": {"cautions": ["Among the checked alloys that were calculated at 100 to 200 µΩ cm, one constant did as well as this method (22%), so a small difference from another such alloy may not be real."]}}, "density_of_states": {"method": "Our sums over the same levels, in r²SCAN without spin, by our plane-wave PAW DFT code, each broadened by exp(−x²/s²) with s = 0.15 eV, and counting both spins.", "known_error": "It wasn't checked against measurements. A measured Sommerfeld coefficient is larger than the bare one, by the electrons' coupling to vibrations and spins.", "at_the_fermi_level_per_ev_and_atom": 0.52}, "run_times": ["r²SCAN ground state and Kubo–Greenwood sums in our DFT code (103 atoms): 237 s on 16 vCPUs (AMD EPYC)."]}